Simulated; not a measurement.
{"formula": "Ti4Ga5Al", "space_group": "P4/m", "property": "electric field gradients and quadrupole couplings", "method": {"name": "r²SCAN", "program": "dft", "known_error": "In our tests on 74 crystals, 83 quadrupole couplings of various elements lay typically 10% from the measured ones, and within 25% four times in five, though small ones can be far off."}, "notes": ["The gradients are for atoms at rest. Vzz is the tensor's principal value of largest size. A coupling is the size of eQVzz/h, for the isotope's tabulated quadrupole moment Q (Stone, IAEA, INDC(NDS)-0833, 2021). A site's number counts its element's sites in the structure's order."], "caution": "Some of these results are doubtful; see the notes after them.", "values": {"sites": {"Ti": {"Vzz_1e21_V_per_m2": 2.52, "asymmetry": 0.98, "isotope": "49Ti", "quadrupole_coupling_size_MHz": 15.1, "highest_NQR_line_MHz": 2.9}, "Ga1": {"Vzz_1e21_V_per_m2": -7.91, "asymmetry": 0.0, "isotope": "69Ga", "quadrupole_coupling_size_MHz": 32.7, "highest_NQR_line_MHz": 16.4}, "Ga2": {"Vzz_1e21_V_per_m2": -7.48, "asymmetry": 0.73, "isotope": "69Ga", "quadrupole_coupling_size_MHz": 30.9, "highest_NQR_line_MHz": 16.8}, "Al": {"Vzz_1e21_V_per_m2": 3.06, "asymmetry": 0.0, "Vzz_axis": "along c", "isotope": "27Al", "quadrupole_coupling_size_MHz": 10.8, "highest_NQR_line_MHz": 3.25}}}, "structure": {"cell": {"a": 6.244, "c": 3.957}, "sites": [["Ti", "4j", 0.1223, 0.3025, 0], ["Ga", "1b", 0, 0, 0.5], ["Ga", "4k", 0.1872, 0.6022, 0.5], ["Al", "1c", 0.5, 0.5, 0]], "relaxed_in": "r²SCAN", "starting_structure": "a calculated one from the Open Quantum Materials Database"}, "ground_state": {"method": "r²SCAN", "program": "dft", "energy_above_hull_meV_per_atom": 8, "magnetic_order": "none"}, "notes_on_the_results": {"notes": ["By Löwdin's projections, Al's p orbital along the axis of Vzz holds 0.57 electrons, and the two across it 0.75 each on average. These counts move charge from anions to cations, so they compare only between sites with like neighbours, and to about 0.03 electron. In our tests an imbalance of under 0.2 electron followed the gradient poorly.", "At Ti, Ga1 and Ga2, a coarser mesh of k-points may change the gradient by up to a quarter, or by 0.04 × 10²¹ V/m² where it is small.", "Where the asymmetry is near 1, Vzz's sign and axis say little.", "The remaining notes are on the crystal's structure and ground state.", "The crystal lies 8 meV per atom above another structure of this formula, one from OQMD in space group P4/m too but with its atoms arranged differently."]}, "run_times": {"this_property": ["r²SCAN single point with electric field gradients, 2 runs (10 atoms): 13 s (1,100 k-points) and 20 s (2,548 k-points) on 16 vCPUs (AMD EPYC).", "r²SCAN single point (10 atoms, 576 k-points): 26 s on 4 vCPUs (AMD EPYC).", "Together these used 11 vCPU-minutes."]}}